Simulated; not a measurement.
{"formula": "Na3Tl3SnI8", "space_group": "R-3m", "property": "Mössbauer parameters", "of": {"nucleus": "119Sn"}, "method": {"name": "r²SCAN+rVV10", "program": "dft", "known_error": "In our tests its isomer shifts missed 27 measured ones by 0.12 mm/s on average, and its splittings were typically a quarter off, and too large for tin(II)."}, "notes": ["The parameters are for atoms at rest. Velocities are for the γ ray of 23.87 keV. The splitting has the sign of eQVzz, for the excited level's tabulated quadrupole moment Q of −132 mb (Stone, IAEA, INDC(NDS)-0833, 2021).", "The isomer shift is against CaSnO₃ or SnO₂, from the density at the nucleus by a straight line that is fitted to the measured shifts of 27 sites. How well it ranks similar crystals hasn't been tested.", "Spin–orbit coupling is left out, which can move the gradients at and beside Tl, Sn and I. In our tests it moved some heavy elements' by next to nothing, and Bi's in Bi₂Se₃ by over half.", "The remaining notes are on the crystal's structure and ground state.", "Without spin–orbit coupling, the gap in r²SCAN+rVV10 of a halide of Tl or Pb is typically about 10% too narrow.", "With spin–orbit coupling a gap in r²SCAN+rVV10 is usually too narrow, so it needn't be nearer the real one than the gap without."], "structure": {"cell": {"a": 9.217, "c": 23.994}, "sites": [["Na", "9d", 0.5, 0, 0.5], ["Tl", "9e", 0.5, 0, 0], ["Sn", "3b", 0, 0, 0.5], ["I", "6c", 0, 0, 0.2407], ["I", "18h", 0.1673, 0.8327, 0.5742]], "relaxed_in": "r²SCAN+rVV10", "starting_structure": "a calculated one from the Alexandria database"}, "values": {"sites": {"Sn": {"isomer_shift_mm_per_s": 4.07, "quadrupole_splitting_mm_per_s": -0.02, "Vzz_1e21_V_per_m2": 0.25, "asymmetry": 0, "Vzz_axis": "along c"}}}, "ground_state": {"method": "r²SCAN+rVV10", "program": "dft", "energy_above_hull_meV_per_atom": 26, "magnetic_order": "none"}, "notes_on_the_results": {"notes": ["By Löwdin's projections, Sn's valence shell holds 1.98 s and 1.64 p electrons, of which the p orbital along the axis of Vzz holds 0.54 electrons, and the two across it 0.55 each on average. These counts move charge from anions to cations, so they compare only between sites with like neighbours, and to about 0.03 electron. In our tests an imbalance of under 0.2 electron followed the gradient poorly. In a few test crystals an s electron was worth about +3.6 mm/s of shift, and a p electron −0.4."]}, "run_times": {"this_property": ["r²SCAN+rVV10 single point with electric field gradients (15 atoms, 4×4×4 k-mesh): 36 s on 4 vCPUs (Intel Xeon).", "r²SCAN+rVV10 single point (15 atoms, 4×4×4 k-mesh): 74 s on 4 vCPUs (Intel Xeon).", "Together these used 7.3 vCPU-minutes."]}}